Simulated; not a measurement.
{"formula": "CsSm(CO3)2", "space_group": "C2/c", "property": "point defect", "of": {"defect": "Cl on O's site", "site": ["O", "8f", 0.0855, 0.3811, 0.0971]}, "method": {"name": "HSE06 supercell at one k-point, with the atoms held where r²SCAN left them after a search in PBEsol, and corrected for its size", "program": "VASP 6.6.1, with our DFT code for the band gap and the permittivities, and pydefect 0.10.1 for the correction"}, "notes": ["The remaining notes are on the crystal's structure and ground state.", "Sm is calculated as trivalent, with its 4f electrons held in the core, so their moment and levels are left out. Its PAW file is pslibrary's, regenerated with an added f projector that was set by agreement with VASP.", "Sm's empty 4f level may really lie below the conduction band, and narrow the gap.", "The gap in r²SCAN is usually too narrow, unless a real 4f level lies inside it."], "caution": "Some of these results are doubtful; see the notes after them.", "values": {"host_band_gap_eV": 6.05, "stable_charges": [1, 0, -1], "transition_levels": [{"charges": "+1/0", "above_valence_band_eV": 3.53, "below_conduction_band_eV": 2.51}, {"charges": "0/-1", "above_valence_band_eV": 3.71, "below_conduction_band_eV": 2.33}]}, "structure": {"cell": {"a": 9.132, "b": 9.396, "c": 7.411, "beta": 111.13}, "sites": [["Cs", "4e", 0, 0.1, 0.25], ["Sm", "4e", 0, 0.5951, 0.25], ["C", "8f", 0.2207, 0.3739, 0.2401], ["O", "8f", 0.0855, 0.3811, 0.0971], ["O", "8f", 0.1779, 0.2202, 0.753], ["O", "8f", 0.2438, 0.4671, 0.3742]], "relaxed_in": "r²SCAN", "starting_structure": "a calculated one from the Alexandria database"}, "ground_state": {"method": "r²SCAN", "program": "our DFT code", "energy_above_hull_meV_per_atom": 13, "magnetic_order_without_4f_moments": "none"}, "notes_on_the_results": {"notes": ["Charges from +1 to −1 were calculated, in a supercell of 80 atoms whose images lie 9.5 Å apart. There, at one mean-value k-point, away from Γ, VASP relaxed 13 defect structures with PBEsol, and then, with r²SCAN, the best at each charge that the defect held. A relaxation stops, often at its first step in the second functional, once it is predicted to gain under 4 meV more in the first or 8 meV in the second, and that gain is counted. One that runs out of steps may have up to 50 meV left. The size correction (after Kumagai and Oba) uses a static permittivity of 7.7 to 8.0 by axis. Of three sites it is on the one that is lowest at a charge of +1, by 0.03 and 0.28 eV in PBEsol. Its other charges were started only there, and on another site its levels may differ.", "VASP then ran HSE06 on three of the defect's structures and on the perfect cell, with the atoms held. Those are the states that were stable in r²SCAN or might become so, and the hybrid hasn't tested any other charge. The valence-band top is the perfect cell's highest level, moved by r²SCAN's step from its k-point to the true top, and the gap of 6.0 eV is HSE06's by our DFT code. The 4f electrons of Sm are held in the core, so any band edge, level or trapping that they would bring is left out.", "As the Fermi level rises through the gap, the defect's charge goes from +1 to 0, then −1. (+1/0) lies 3.53 eV above the valence-band top and 2.51 eV below the conduction-band bottom. (0/−1) lies 3.71 eV above the valence-band top and 2.33 eV below the conduction-band bottom.", "Counting from the valence-band top, the study from r²SCAN's energies, in the same gap, has (+1/0) at 3.35 eV; (0/−1) at 3.69 eV.", "At a charge of +1, it has 1 C at 1.85 Å, where O had 1 C at 1.31 Å, and lies 0.6 Å off the site. At a charge of 0, with one unpaired electron and 74% of the atoms' spin on one C and one O, it has 2 Sm at 2.66 to 2.84 Å, 2 C at 2.68 to 3.10 Å, 5 O at 2.92 to 3.10 Å and 1 Cs at 3.09 Å, where O had 1 C at 1.31 Å, 5 O at 2.20 to 3.21 Å, 2 Sm at 2.41 to 2.56 Å and 1 Cs at 3.08 Å, and lies 0.8 Å off the site, and one C atom has moved 0.9 Å away from the defect's site. At a charge of −1, it has 2 Sm at 2.78 to 2.86 Å, 8 O at 2.85 to 3.35 Å, 4 C at 2.87 to 3.20 Å and 2 Cs at 3.22 to 3.32 Å, where O had 1 C at 1.31 Å, 3 O at 2.20 to 3.18 Å, 2 Sm at 2.41 to 2.56 Å and 1 Cs at 3.08 Å, and lies 2.1 Å off the site, and one O atom has moved 1.3 Å off its site.", "At a charge of −1 it has moved so far that it is really an interstitial beside a vacancy. Only the nearest neighbours are listed, so longer bonds may be left out.", "The charge 0 is stable by only 0.09 eV, which is within this method's error, so it may not be stable at all. HSE06 often makes so wide a gap too narrow, by a few tenths of an eV or, in the widest, by over 2 eV, so levels may lie further from one edge or both than is given, and one just inside the true gap may be missed.", "The remaining notes are on the crystal's structure and ground state.", "The crystal lies 13 meV per atom above another structure of this formula, one built by analogy with a form of CsPrC₂O₆, in space group P-1."], "on_the_method": {"known_error": "Twenty donors' levels were 0.13 eV from measured ones on average, but the eight deeper than 0.1 eV were 0.3 off and the worst 1.2."}}, "run_times": {"this_property": ["Our DFT code, r²SCAN single point (20 atoms, 36 k-points): 16 s on 4 vCPUs (Intel Xeon).", "Our DFT code, HSE06 single point with band energies (20 atoms, 18 k-points, bands at 1 k-point): 37 s on 16 vCPUs (AMD EPYC).", "Our DFT code, r²SCAN single point with band energies (20 atoms, 63 k-points, bands at 4 k-points): 33 s on 4 vCPUs (Intel Xeon).", "Our DFT code, r²SCAN DFPT Γ-point phonons, permittivity and Born charges with their ground state (20 atoms, 36 k-points): 3.6 min on 16 vCPUs (AMD EPYC).", "pydefect, finite-size charge corrections, 15 runs: 2 to 4 s each on 4 vCPUs, summing to 40 s.", "Its runs, timed or not, include those on the perfect crystal, and the semilocal search for the defect's structures."]}}